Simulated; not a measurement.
{"series": "Metals at charge +2 in amorphous SiO₂", "what_changes": "the metal", "about": "These values are gathered from the members' own records, and the series may have further members that aren't given here. A pair of members is compared in the methods that have both. The methods disagree on it if two put it in opposite orders, each by more than any stated margin, and it's otherwise too close to tell if one is within that margin. Signs are counted likewise. A percentage is null where the mean size is within the margin. Agreement between methods doesn't show that they're right.", "quantities": [{"quantity": "the barrier to moving 10 Å from the lowest site, in eV", "methods_and_checks": ["Plane-wave PAW DFT, at Γ, as means over one to four periodic amorphous cells. The cells were quenched by a learned potential, or built by bond switching with an assumed chemistry and annealed by one, and then relaxed by DFT. r²SCAN found the structures. The other methods are single points at its lowest sites and its one or two highest tops, and may themselves prefer others. DD-PBE0 is PBE0 with 1/ε∞ of exact exchange. The guest is one added atom, and a charge is the whole cell's. The barriers missed their check, as singly charged ions' barriers in SiO₂ and As₂Se₃ were about a quarter too low, and most other films and charges are unchecked. Cells scatter by about 20%, and barriers over 2.8 eV are usually too high, as lower chains are missed."], "members": [{"member": "Mg", "r²SCAN": 1.3, "r²SCAN+rVV10": 1.3, "PBEsol": 1.23, "DD-PBE0": 1.34}, {"member": "Ca", "r²SCAN": 1.02, "r²SCAN+rVV10": 1.06, "PBEsol": 0.98, "DD-PBE0": 1.02}, {"member": "Sr", "r²SCAN": 1.17, "r²SCAN+rVV10": 1.2, "PBEsol": 1.1, "HSE06": 1.09, "DD-PBE0": 1.09}, {"member": "Ba", "note": "Some have doubts on their state or path.", "r²SCAN": 1.44, "r²SCAN+rVV10": 1.48, "PBEsol": 1.31, "DD-PBE0": 1.36}]}]}